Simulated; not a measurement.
{"formula": "Si2BAs", "space_group": "I-42d", "property": "surface energy and band edges", "of": {"face": "(0 0 1)", "terminations": ["half a plane of BAs, with 2 Si at 1.25 Å beneath it as cut", "half a plane of BAs, with 2 Si at 1.26 Å beneath it as cut"]}, "method": {"name": "r²SCAN on a slab, with HSE06 for the band edges that are marked so", "program": "dft", "known_error": "In our tests on ten faces, ionisation energies were on average 0.4 eV off in HSE06 and 0.8 in r²SCAN, and up to 1.1 and 1.7 too low (MgO), and seven faces' affinities 0.3 and 0.4 eV off on average, and up to 0.9 and 1.2; the surface energy is untested."}, "notes": ["The band edges given are the crystal's own.", "Broken Si–As and Si–B bonds may be left dangling, and a face that rebonds can have a far lower energy and other band edges.", "The surface stress is rough: in our test on one face of a metal, it went from 0.8 to 1.9 N/m with the mesh and the thickness.", "The cut leaves half of one plane on each side, and a face that ends in a whole plane can have very different values.", "The cut breaks 7.7 Si–As (2.39 Å) and 7.7 Si–B (2.03 Å) bonds per nm², for the two new faces together.", "The slab's two sides differ, so its energy and stress are their means, and any pair of numbers is in the order of the terminations.", "The slab is bare and stoichiometric. A learned potential (PET-OMat) chose its cut and starting positions, from which r²SCAN relaxed it, with its middle held. A reconstruction may have been missed."], "caution": "Some of these results are doubtful; see the notes after them.", "values": {"mean_surface_energy_J_per_m2": 1.73, "ionisation_energy_eV": [5.06, 5.12], "electron_affinity_eV": [4.79, 4.85], "ionisation_energy_hse06_eV": [5.25, 5.34], "electron_affinity_hse06_eV": [4.62, 4.71], "work_function_eV": [4.85, 4.92], "mean_tensile_surface_stress_averaged_over_directions_N_per_m": 1.8, "outer_atoms_move_out_from_slab_middle_A": [{"B": -0.46, "As": 0.14}, {"B": -0.46, "As": 0.12}]}, "structure": {"cell": {"a": 5.085, "c": 10.043}, "sites": [["Si", "8d", 0.188, 0.25, 0.125], ["B", "4a", 0, 0, 0], ["As", "4b", 0, 0, 0.5]], "relaxed_in": "r²SCAN", "starting_structure": "a calculated one from the Alexandria database", "slab": {"atoms": 64, "thickness_A": 20.1, "surface_cell": {"a": 5.08, "b": 10.17, "gamma": 90.0}}}, "ground_state": {"method": "r²SCAN", "program": "dft", "energy_above_hull_meV_per_atom": 20, "magnetic_order": "none"}, "notes_on_the_results": {"notes": ["Relaxing forms new B–As bonds of 2.06 Å.", "It moves B atoms by up to 1.0 Å, so the values are of a face that has rearranged, and may no longer end as it was cut.", "The slab has no gap, because its faces have states of their own or charge passes between them. Moments or a larger reconstruction could open a gap and lower the energy.", "HSE06 was run on a mesh that is coarse for a slab with no gap, so its band edges are less sure.", "Another cut of this face gives 1.64 J/m², as the mean of its two sides.", "The remaining notes are on the crystal's structure and ground state.", "In r²SCAN, a gap as narrow as this crystal's is often half the real one, or less."]}, "run_times": {"this_property": ["The learned potential PET-OMat, first guess at the structure, which DFT may not use (8 atoms): 9 s on 4 vCPUs (Intel Xeon).", "The learned potential PET-OMat, screening and relaxations of candidate slabs, 3 runs (at most 128 atoms): from 60 s (1 face) to 5.8 min (13 faces) on 16 vCPUs (AMD EPYC), summing to 8.1 min.", "r²SCAN single point, 24 runs: from 11 s (48 atoms, 6 k-points, cell with vacuum) to 2.4 min (64 atoms, 66 k-points, cell with vacuum) on 16 vCPUs (AMD EPYC), summing to 18 min.", "r²SCAN single point, 11 runs: from 11 s (8 atoms, 252 k-points) to 87 s (8 atoms, 1,656 k-points) on 4 vCPUs (AMD EPYC), summing to 5.5 min.", "r²SCAN relaxation in a fixed cell, 14 runs (cell with vacuum): from 19 s (32 atoms, 16 k-points, 5 steps) to 2.7 min (64 atoms, 32 k-points, 6 steps) on 16 vCPUs (AMD EPYC), summing to 12 min.", "r²SCAN single point with band energies, 5 runs (cell with vacuum): from 40 s (48 atoms, 20 k-points, bands at 16 k-points) to 89 s (80 atoms, 15 k-points, bands at 17 k-points) on 16 vCPUs (AMD EPYC), summing to 5.7 min.", "r²SCAN single point with band energies (8 atoms, 147 k-points, bands at 1 k-point): 6 s on 4 vCPUs (AMD EPYC).", "HSE06 single point with band energies, 2 runs (8 atoms, 147 k-points, bands at 3 k-points): 18 to 21 s each on 16 vCPUs (AMD EPYC).", "HSE06 single point, 6 runs (cell with vacuum): from 39 s (24 atoms, 12 k-points) to 1.9 min (48 atoms, 8 k-points) on 16 vCPUs (AMD EPYC), summing to 7.6 min.", "Together these used 14 vCPU-hours.", "These runs were for 6 cuts of its faces together."]}}